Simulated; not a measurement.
{"formula": "CuInSe2", "space_group": "I-42d", "property": "relaxed structure and ground state", "method": {"name": "rev-vdW-DF2", "program": "VASP 6.6.1", "in_general": "The crystal is relaxed with density functional theory in VASP, a plane-wave PAW code, using rev-vdW-DF2, a nonlocal van der Waals functional, with spin. DFT starts from a learned potential's guess (PET-MAD or PET-OMat) where that lies near the starting structure, and from the starting structure too where the guess goes far. A few collinear magnetic orders are tried wherever a moment survives, and the relaxation keeps the starting symmetry unless such an order lowers it. All this is at 0 K, for perfectly ordered crystals, without zero-point energy, spin–orbit coupling or a Hubbard U. VASP gives the energies, forces and stresses, and our own optimiser moves the atoms and the cell, with the stress corrected for the finite cutoff."}, "values": {"volume_Å3_per_atom": 24.97, "density_g_per_cm3": 5.59, "formation_energy_eV_per_atom": -0.408, "band_gap_eV": 0.0, "magnetic_order": "none"}, "structure": {"cell": {"a": 5.832, "c": 11.743}, "sites": [["Cu", "4a", 0, 0, 0], ["In", "4b", 0, 0, 0.5], ["Se", "8d", 0.2178, 0.25, 0.125]], "relaxed_in": "rev-vdW-DF2", "starting_structure": "a measured one from the Crystallography Open Database", "before_relaxation": {"space_group": "I-42d", "cell": {"a": 5.784, "c": 11.621}, "sites": [["Cu", "4a", 0, 0, 0], ["In", "4b", 0, 0, 0.5], ["Se", "8d", 0.2274, 0.25, 0.125]]}}, "measured": ["Measured at 293 K: a = 5.784 Å and c = 11.621 Å (Souilah et al., Journal of Solid State Chemistry, 2010; COD 1563481). The relaxed volume is 2.7% larger. In the measured cell, the relaxed fractional coordinates put every atom within 0.06 Å of its measured place."], "notes_on_the_results": {"notes": ["Relaxed CuInSe₂: space group I-42d, 8 atoms in the primitive cell, 24.97 Å³ per atom, 5.59 g/cm³", "Neighbours: Cu has 4 Se at 2.43 Å [CuSe₄ tetrahedron]. In has 4 Se at 2.64 Å [InSe₄ tetrahedron]. Se has 2 Cu at 2.43 Å and 2 In at 2.64 Å.", "Formation energy: −0.408 eV per atom, from fcc Cu (space group Fm-3m), tetragonal In (space group I4/mmm) and trigonal Se (space group P3_121).", "Magnetism: no moments. No lower state came from starting with parallel spins.", "Band gap (rev-vdW-DF2): none, or under 0.05 eV, as the valence and conduction bands touch or nearly do. They are at most 0.01 eV apart, and the search goes no further. The density of states at the Fermi level, averaged over about 0.1 eV, is under 0.02 per eV per atom."]}, "run_times": {"this_calculation": ["VASP, rev-vdW-DF2 single point, 4 runs (8 atoms): from 36 s (147 k-points, light settings) to 67 s (245 k-points) on 16 vCPUs, summing to 3.5 min.", "The learned potential PET-OMat, finite-difference Hessian to precondition DFT's relaxation (8 atoms): 17 s on 4 vCPUs (AMD EPYC).", "VASP, rev-vdW-DF2 relaxation (8 atoms, 5×5×5 k-mesh, 3 steps): 3.8 min on 16 vCPUs (AMD EPYC).", "VASP, rev-vdW-DF2 single point with band energies (8 atoms, 245 k-points, bands at 256 k-points): 3.0 min on 16 vCPUs (AMD EPYC).", "Together these used 2.8 vCPU-hours."]}}